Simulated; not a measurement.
{"formula": "CaRh2Ge2", "space_group": "I4/mmm", "property": "surface energy and work function", "of": {"face": "(1 0 3)", "termination": "Rh, with Ge at 0.35 Å beneath it as cut"}, "method": {"name": "r²SCAN on a slab", "program": "dft", "known_error": "In our r²SCAN tests, work functions were 0.2 eV too low on average and up to 0.7 (37 faces of 16 crystals), and five elements' mean surface energies within 21% of measurement; compounds' are untested."}, "notes": ["The surface stress is rough: in our test on one face of a metal, it went from 0.8 to 1.9 N/m with the mesh and the thickness.", "The slab is bare and stoichiometric. A learned potential (PET-OMat) chose its cut and starting positions, from which r²SCAN relaxed it. A reconstruction may have been missed, and no other thickness was tried."], "values": {"surface_energy_J_per_m2": 1.22, "work_function_eV": 4.07, "tensile_surface_stress_averaged_over_directions_N_per_m": -0.2, "outer_atoms_move_out_from_slab_middle_A": {"Rh": -0.28}}, "structure": {"cell": {"a": 4.143, "c": 10.41}, "sites": [["Ca", "2a", 0, 0, 0], ["Rh", "4d", 0, 0.5, 0.25], ["Ge", "4e", 0, 0, 0.3733]], "relaxed_in": "r²SCAN", "starting_structure": "a calculated one from the Materials Project", "slab": {"atoms": 30, "thickness_A": 16.0, "surface_cell": {"a": 4.14, "b": 8.37, "gamma": 104.3}}}, "ground_state": {"method": "r²SCAN", "program": "dft", "energy_above_hull_meV_per_atom": 0, "magnetic_order": "none"}, "notes_on_the_results": {"notes": ["The cut breaks 17.9 Ca–Rh (3.33 Å), 11.9 Ca–Ge (3.21 Å), 6.0 Rh–Ge (2.44 Å), 6.0 Rh–Rh (2.93 Å) and 3.0 Ge–Ge (2.64 Å) bonds per nm², for the two new faces together."]}, "run_times": {"this_property": ["The learned potential PET-OMat, first guess at the structure, which DFT may not use (5 atoms): 8 s on 4 vCPUs (AMD EPYC).", "The learned potential PET-OMat, screening and relaxations of candidate slabs, 3 runs (at most 112 atoms): from 32 s (1 face) to 2.5 min (13 faces) on 16 vCPUs (AMD EPYC), summing to 3.6 min.", "r²SCAN relaxation in a fixed cell, 5 runs (cell with vacuum): from 15 s (15 atoms, 81 k-points, 4 steps) to 64 s (30 atoms, 45 k-points, 5 steps) on 16 vCPUs (AMD EPYC), summing to 3.9 min.", "r²SCAN single point, 4 runs: from 43 s (5 atoms, 2,548 k-points) to 72 s (5 atoms, 2,450 k-points) on 4 vCPUs (AMD EPYC), summing to 3.7 min.", "r²SCAN single point, 6 runs: from 17 s (10 atoms, 1,190 k-points) to 91 s (30 atoms, 98 k-points, cell with vacuum) on 16 vCPUs (AMD EPYC), summing to 4.9 min.", "Together these used 3.6 vCPU-hours.", "These runs were for 5 cuts of its faces together."]}}